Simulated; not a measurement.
{"formula": "Cs2TcICl5", "space_group": "I4mm", "property": "Bader charges", "method": {"name": "r²SCAN+rVV10, with Bader's analysis of the density", "program": "our DFT code", "known_error": "In our tests on over 100 crystals, our DFT code's and VASP's mean charges of an element differed by 0.01 e in the median, and by about 0.3 e at most, in perchlorates, where our DFT code's match a calculation with all the electrons."}, "notes": ["A Bader charge is not an oxidation state: in a salt it's usually smaller, and in an alloy it also counts how the atoms share the space.", "Our own script averages the atoms' charges, and gives any maximum of the density on a bond between two like atoms of a non-metal or metalloid to those atoms.", "The values leave out spin–orbit coupling.", "The remaining notes are on the crystal's structure and ground state.", "Without a U, the gap in r²SCAN+rVV10 of a compound with moments on an open d shell can be several times too narrow.", "With spin–orbit coupling a gap in r²SCAN+rVV10 is usually too narrow, so it needn't be nearer the real one than the gap without.", "r²SCAN+rVV10 can choose the wrong magnetic order, or give one to a crystal that really has none."], "values": {"mean_charges_e": {"Cs": 0.87, "Tc": 1.61, "I": -0.38, "Cl": -0.59}, "mean_basin_volumes_Å3": {"Cs": 36.5, "Tc": 12.9, "I": 42.1, "Cl": 31.1}}, "structure": {"cell": {"a": 7.563, "c": 9.93}, "sites": [["Cs", "4b", 0, 0.5, 0], ["Tc", "2a", 0, 0, 0.2494], ["I", "2a", 0, 0, 0.9758], ["Cl", "2a", 0, 0, 0.4894], ["Cl", "8c", 0.2216, 0.2216, 0.2481]], "relaxed_in": "r²SCAN+rVV10", "starting_structure": "a calculated one from the Alexandria database"}, "ground_state": {"method": "r²SCAN+rVV10", "program": "our DFT code", "energy_above_hull_meV_per_atom": 18, "magnetic_order": "antiferromagnetic"}, "run_times": {"this_property": ["Our DFT code, r²SCAN+rVV10 single point with Bader charges (18 atoms, 64 k-points, spin-polarised): 47 s on 16 vCPUs (Intel Xeon)."]}}